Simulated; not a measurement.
{"formula": "KInS2", "space_group": "R-3m", "property": "refractive index and optical absorption", "method": {"name": "r²SCAN by independent particles, moved to HSE06's gap, without excitons, local fields, phonons or spin–orbit coupling", "program": "dft", "known_error": "In our tests on 54 crystals with direct gaps over 1.2 eV, it missed the refractive index measured below the gap by 3% on average, while Abbe numbers were about a quarter too high, and absorption near the edge was often only half the measured."}, "notes": ["The onsets share the error of HSE06's gap. In our tests on 150 semiconductors to which it gave 1 to 4 eV, HSE06 missed the measured gap by 0.3 eV on average, and was up to about 1 eV too narrow in ionic ones.", "The remaining notes are on the crystal's structure and ground state.", "The gap in r²SCAN is typically 20 to 30% too narrow, by our tests."], "caution": "The crystal's structure or ground state is in some doubt; see the notes after the results.", "structure": {"cell": {"a": 3.9, "c": 21.848}, "sites": [["K", "3a", 0, 0, 0], ["In", "3b", 0, 0, 0.5], ["S", "6c", 0, 0, 0.232]], "relaxed_in": "r²SCAN", "starting_structure": "a calculated one from the Materials Cloud three-dimensional crystals database, as copied in the data set Massive Atomic Diversity"}, "values": {"refractive_index_at_long_wavelengths": 2.28, "electronic_permittivity": 5.2, "refractive_index_at_589_nm": 2.4, "refractive_index_at_589_nm_by_polarisation": {"across c": 2.44, "along c": 2.31}, "birefringence_at_long_wavelengths": 0.103, "birefringence_at_589_nm": 0.129, "abbe_number": 14, "onset_of_direct_absorption_at_1_per_μm_eV": 3.27, "onset_above_band_gap_eV": 0.34, "onset_of_direct_absorption_at_10_per_μm_eV": 3.83, "direct_absorption_at_589_nm_per_μm": 0, "efficiency_of_an_ideal_solar_cell_0.5_μm_thick_by_direct_absorption_percent": 2.4}, "ground_state": {"method": "r²SCAN", "program": "dft", "energy_above_hull_meV_per_atom": 34, "magnetic_order": "none"}, "notes_on_the_results": {"notes": ["Every transition is moved up by 0.43 eV, which makes the least direct gap 3.11 eV, as in HSE06. The band gap in HSE06 is 2.93 eV, and without phonons nothing is absorbed between the two.", "The transition across r²SCAN's least direct gap, at Γ, is forbidden or nearly so: its Kane energy 2|p|²/m is under 0.01 eV. The first transition at that point whose mean Kane energy is 1 eV or more lies 0.19 eV higher.", "Some polarisation reaches 1 per μm at 3.22 eV, and at 3.32 eV all of them do, a spread of 0.10 eV. By axis, it is first reached at 3.22 eV across c and 3.32 eV along c.", "Up to 10 eV, the mean ε₂, smoothed, has peaks of 9.0 at 5.2 eV, 8.7 at 6.6 eV and 7.8 at 8.0 eV.", "Sunlight (AM1.5G) offers 2.3 mA/cm² above the band gap of 2.93 eV, of which a film 500 nm thick on a mirror, with no reflection at its front, absorbs 1.0 by direct transitions. With only the radiative loss of a perfect absorber with that gap, a film's efficiency would be 2.4%.", "The remaining notes are on the crystal's structure and ground state.", "The crystal lies 34 meV per atom above another structure of this formula, a measured one (COD 8104474) in space group C2/c."]}, "run_times": {"this_property": ["HSE06 single point with band energies (4 atoms, 108 k-points, bands at 4 k-points): 9 s on 16 vCPUs (AMD EPYC).", "r²SCAN single point with independent-particle optics, 2 runs (4 atoms, 196 k-points): 4 s (1 k-point for the optics, 9 empty bands) and 27 s (19 empty bands) on 4 vCPUs (AMD EPYC).", "Together these used 4.5 vCPU-minutes."]}}